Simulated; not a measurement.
{"formula": "KPb2InCl6", "space_group": "R3", "property": "relaxed structure and formation energy", "method": {"name": "r²SCAN+rVV10", "program": "dft"}, "notes": ["A learned potential took the relaxation's first steps, and DFT finished it. No distortion of lower symmetry was looked for, except any that an order of spins or orbitals brings, so the crystal may be unstable against one.", "The values with spin–orbit coupling rest on a further run, with no atom moved. All the others leave it out. In our tests on four compounds of Pb, formation energies lay 0.12 eV per atom below measured enthalpies on average without the coupling, and 0.03 below with it.", "The hull is built from a list of measured and predicted phases of these elements, in the same method. Most of those were relaxed by a learned potential and then loosely by DFT, which in a few left the potential's cell as it was.", "Without spin–orbit coupling, which lowers free atoms of Tl, Pb, Bi and Po, the cohesive energy is too high.", "A label such as Pb1 counts that element's sites, in the structure's order.", "The formation energy is relative to bcc K, fcc Pb, fcc In and Cl₂ molecules.", "Our list of phases has no other structure of this formula, so none was compared.", "Without spin–orbit coupling, the gap in r²SCAN+rVV10 of a halide of Tl or Pb is typically about 10% too narrow.", "With spin–orbit coupling a gap in r²SCAN+rVV10 is usually too narrow, so it needn't be nearer the real one than the gap without."], "caution": "Some of these results are doubtful; see the notes after them.", "structure": {"cell": {"a": 7.925, "c": 16.891}, "sites": [["K", "3a", 0, 0, 0], ["Pb", "3a", 0, 0, 0.244], ["Pb", "3a", 0, 0, 0.7349], ["In", "3a", 0, 0, 0.493], ["Cl", "9b", 0.0743, 0.395, 0.2913], ["Cl", "9b", 0.0875, 0.7138, 0.8058]], "relaxed_in": "r²SCAN+rVV10", "before_relaxation": {"source": "a calculated one from the Alexandria database", "space_group": "R3", "cell": {"a": 7.797, "c": 19.62}, "sites": [["K", "3a", 0, 0, 0], ["Pb", "3a", 0, 0, 0.2143], ["Pb", "3a", 0, 0, 0.7145], ["In", "3a", 0, 0, 0.5013], ["Cl", "9b", 0.0688, 0.3612, 0.286], ["Cl", "9b", 0.0773, 0.7214, 0.7881]]}}, "values": {"formation_energy_eV_per_atom": -1.488, "energy_above_hull_meV_per_atom": 65, "cohesive_energy_eV_per_atom": 3.25, "band_gap_eV": 3.11, "gap_is_direct": true, "least_direct_gap_eV": 3.11, "density_g_per_cm3": 4.23, "volume_Å3_per_atom": 30.63, "magnetic_order": "none", "formation_energy_with_spin_orbit_eV_per_atom": -1.426, "band_gap_with_spin_orbit_eV": 2.42, "least_direct_gap_with_spin_orbit_eV": 2.68, "dimensions_of_bonding": 3, "is_polar": true, "nearest_neighbours_Å": {"Pb–Cl": 2.79, "In–Cl": 3.06, "K–Cl": 3.1}, "neighbours": {"K": "6 Cl (3 at 3.10 and 3 at 3.19 Å)", "Pb1": "6 Cl (3 at 2.79 and 3 at 2.99 Å)", "Pb2": "6 Cl (3 at 2.81 and 3 at 2.94 Å) [PbCl₆ octahedron, angles 80 to 105°]", "In": "6 Cl (3 at 3.06 and 3 at 3.21 Å)", "Cl1": "2 Pb at 2.81 and 2.99 Å, 1 In at 3.06 Å and 1 K at 3.10 Å", "Cl2": "2 Pb at 2.79 and 2.94 Å, 1 K at 3.19 Å and 1 In at 3.21 Å"}, "lowest_mixture_of_other_formulas": [{"formula": "KPb2Cl5", "space_group": "P2_1/c", "share_of_atoms": 0.4, "formation_energy_eV_per_atom": -1.688, "structure_is_from": "the Materials Project"}, {"formula": "PbCl2", "space_group": "Pnma", "share_of_atoms": 0.3, "formation_energy_eV_per_atom": -1.464, "structure_is_from": "the Materials Project"}, {"formula": "KInCl3", "space_group": "P-3", "share_of_atoms": 0.25, "formation_energy_eV_per_atom": -1.758, "structure_is_by_analogy": true}, {"formula": "In", "share_of_atoms": 0.05}], "energy_above_that_mixture_meV_per_atom": 65}, "notes_on_the_results": {"notes": ["The crystal's relaxation moved far from the starting structure.", "Through its 6 Cl, Pb1 shares edges with 3 In, and corners with 6 Pb (Pb–Cl–Pb 132 to 144°). Through its 6 Cl, Pb2 shares a face with 1 In, and corners with 6 Pb (Pb–Cl–Pb 132 to 144°) and 3 In. Through its 6 Cl, In shares a face with 1 Pb, edges with 3 Pb, and corners with 3 Pb. That count leaves out K.", "No moments survive from a start with parallel spins.", "The band gap is direct, at the zone-boundary point k = (0, 0, 1.5). Here k is in the reciprocal axes of the conventional cell."], "on_the_method": {"known_error": "On compounds with a large volume per atom in our tests, it missed measured formation enthalpies by 0.06 eV per atom and volumes by 1.7% on average. Its competing phases and elements may have used any of our builds. Put on one zero, their energies agreed within 0.13 meV per atom in nine of ten, but about one magnetic run in fifty ended in another state."}}, "run_times": {"relaxation_and_ground_state": ["The learned potential PET-MAD, first guess at the structure, which DFT may not use (10 atoms): 17 s on 4 vCPUs (Intel Xeon).", "r²SCAN+rVV10 single point, 2 runs (10 atoms, 3×3×3 k-mesh): 6 s and 9 s (spin-polarised) on 4 vCPUs.", "r²SCAN+rVV10 relaxation (10 atoms, 3×3×3 k-mesh, 10 steps): 14 s on 4 vCPUs (AMD EPYC).", "r²SCAN+rVV10 relaxation, 2 runs (10 atoms, 2 steps): 7 s (50 k-points) and 8 s (5×5×5 k-mesh) on 16 vCPUs.", "r²SCAN+rVV10 single point with band energies (10 atoms, 50 k-points, bands at 48 k-points): 12 s on 16 vCPUs (AMD EPYC).", "r²SCAN+rVV10 single point with band energies, 2 runs (10 atoms, 50 k-points): 6 s (bands at 15 k-points) and 7 s (bands at 18 k-points) on 4 vCPUs (AMD EPYC).", "r²SCAN+rVV10+SOC single point with band energies, 2 runs (10 atoms, 3×3×3 k-mesh): 5 s (bands at 8 k-points) and 5 s (with a search for the band edges over many further k-points) on 16 vCPUs (AMD EPYC).", "Together these used 14 vCPU-minutes."]}}